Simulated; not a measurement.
{"formula": "Y2BiSb", "space_group": "R-3m", "property": "relaxed structure and formation energy", "method": {"name": "r²SCAN+rVV10", "program": "dft"}, "notes": ["A learned potential took the relaxation's first steps, and DFT finished it. No distortion of lower symmetry was looked for, except any that an order of spins or orbitals brings, so the crystal may be unstable against one.", "The values with spin–orbit coupling rest on a further run, with no atom moved. All the others leave it out.", "The hull is built from a list of measured and predicted phases of these elements, in the same method. Most of those were relaxed by a learned potential and then loosely by DFT, which in a few left the potential's cell as it was.", "In our tests the cohesive energies of 22 transition metals missed by 0.4 eV per atom on average, and a compound carries its elements' errors in proportion.", "Without spin–orbit coupling, which lowers free atoms of Tl, Pb, Bi and Po, the cohesive energy is too high.", "The states at the Fermi level are averaged over about 0.1 eV.", "The formation energy is relative to hcp Y (ferromagnetic in r²SCAN+rVV10, unlike the real metal; the moments lower that metal by about 40 meV per Y atom), rhombohedral Bi and rhombohedral Sb."], "structure": {"cell": {"a": 4.409, "c": 21.614}, "sites": [["Y", "6c", 0, 0, 0.2483], ["Bi", "3a", 0, 0, 0], ["Sb", "3b", 0, 0, 0.5]], "relaxed_in": "r²SCAN+rVV10", "before_relaxation": {"source": "a calculated one from the Alexandria database", "space_group": "R-3m", "cell": {"a": 4.434, "c": 21.751}, "sites": [["Y", "6c", 0, 0, 0.2479], ["Bi", "3a", 0, 0, 0], ["Sb", "3b", 0, 0, 0.5]]}}, "values": {"formation_energy_eV_per_atom": -1.272, "energy_above_hull_meV_per_atom": 1, "cohesive_energy_eV_per_atom": 4.78, "band_gap_eV": 0.0, "states_at_fermi_level_per_eV_per_atom": 0.12, "unenhanced_sommerfeld_coefficient_mJ_per_K2_per_mol_of_atoms": 0.28, "density_g_per_cm3": 6.96, "volume_Å3_per_atom": 30.33, "magnetic_order": "none", "formation_energy_with_spin_orbit_eV_per_atom": -1.267, "band_gap_with_spin_orbit_eV": 0.0, "states_at_fermi_level_with_spin_orbit_per_eV_per_atom": 0.13, "dimensions_of_bonding": 3, "is_polar": false, "nearest_neighbours_Å": {"Y–Sb": 3.1, "Y–Bi": 3.14}, "neighbours": {"Y": "3 Sb at 3.10 Å and 3 Bi at 3.14 Å", "Bi": "6 Y at 3.14 Å [octahedron]", "Sb": "6 Y at 3.10 Å [octahedron]"}, "lowest_mixture_of_other_formulas": [{"formula": "Y5BiSb4", "space_group": "R-3m", "share_of_atoms": 0.625, "formation_energy_eV_per_atom": -1.352, "structure_is_by_analogy": true}, {"formula": "YBi", "space_group": "Fm-3m", "share_of_atoms": 0.375, "formation_energy_eV_per_atom": -1.141, "structure_is_from": "the Materials Project"}], "energy_above_that_mixture_meV_per_atom": 1}, "notes_on_the_results": {"notes": ["Another structure of this formula, one from Alexandria in space group I4_1/amd, lies 1 meV per atom above the crystal, which counts as a tie, and has nearly the same volume.", "No lower state came from starting with parallel spins.", "Its electrons could fill whole bands, but these overlap the next by at least 0.95 eV."], "on_the_method": {"known_error": "On compounds with a large volume per atom in our tests, it missed measured formation enthalpies by 0.06 eV per atom and volumes by 1.7% on average. Its competing phases and elements may have used any of our builds. Put on one zero, their energies agreed within 0.13 meV per atom in nine of ten, but about one magnetic run in fifty ended in another state."}}, "run_times": {"relaxation_and_ground_state": ["The learned potential PET-MAD, first guess at the structure, which DFT may not use (4 atoms): 15 s on 4 vCPUs (AMD EPYC).", "r²SCAN+rVV10 single point, 4 runs (4 atoms): from 6 s (256 k-points, light settings) to 9 s (108 k-points, spin-polarised) on 4 vCPUs (AMD EPYC), summing to 31 s.", "r²SCAN+rVV10 relaxation (4 atoms, 338 k-points, 4 steps): 16 s on 4 vCPUs (AMD EPYC).", "r²SCAN+rVV10 relaxation (4 atoms, 1,728 k-points, 4 steps): 12 s on 16 vCPUs (AMD EPYC).", "r²SCAN+rVV10 single point with band energies (4 atoms, 392 k-points, bands at 180 k-points): 13 s on 4 vCPUs (AMD EPYC).", "r²SCAN+rVV10 single point with density of states (4 atoms, 1,323 k-points): 8 s on 16 vCPUs (AMD EPYC).", "r²SCAN+rVV10+SOC single point with density of states (4 atoms, 1,323 k-points): 18 s on 16 vCPUs (AMD EPYC).", "Together these used 15 vCPU-minutes."]}}